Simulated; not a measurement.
{"formula": "K3PtH5", "space_group": "P4/mbm", "property": "Seebeck coefficient against doping and temperature", "of": {"carriers": "electrons"}, "method": {"name": "Boltzmann equation at a constant relaxation time, on r²SCAN's bands with spin–orbit coupling", "program": "The DFT code and BoltzTraP2 26.3.1", "known_error": "In our only tests with gaps over 1 eV in r²SCAN, on three oxides and TiCoSb, whose gaps reach 2.2 eV, it fell short of all 14 measured coefficients, typically by a third."}, "notes": ["BoltzTraP2 interpolated the bands from 113 k-points that symmetry leaves distinct, and misses further points near the edges by about 2 meV.", "Each mass is that of one parabolic band with as many electrons and the same conductivity or Seebeck coefficient.", "The values without an axis are for grains of all orientations side by side.", "While one sign of carrier conducts, the coefficient depends on how the relaxation time changes with energy, and not on its length. The second set of values has scattering in proportion to the density of states, which in doped crystals missed measurements by more, nearly always falling short, and sometimes had the wrong sign.", "The highest power factor is sought among the dopings of 10¹⁷ to 10²¹ per cm³ that give the coefficient the carriers' own sign, and leave the Fermi level within 0.5 eV of the gap.", "Doping only moves the Fermi level in the static crystal's bands, which is crude at 10²¹ per cm³. Phonon drag and polarons are left out, and whether the crystal can be so doped or so heated isn't calculated.", "The remaining notes are on the crystal's structure and ground state.", "The gap in r²SCAN is typically 20 to 30% too narrow, by our tests."], "structure": {"cell": {"a": 7.356, "c": 5.719}, "sites": [["K", "2a", 0, 0, 0], ["K", "4h", 0.1833, 0.6833, 0.5], ["Pt", "2d", 0, 0.5, 0], ["H", "2b", 0, 0, 0.5], ["H", "8k", 0.3869, 0.8869, 0.2011]], "relaxed_in": "r²SCAN", "starting_structure": "a calculated one from the Materials Project"}, "values": {"net_doping_per_cm3": [1e+18, 1e+19, 1e+20, 1e+21], "seebeck_coefficient_microvolt_per_K": {"300 K": [-648, -450, -256, -82], "600 K": [-720, -522, -324, -132], "900 K": [-754, -555, -357, -160]}, "seebeck_coefficient_with_scattering_by_density_of_states_microvolt_per_K": {"300 K": [-587, -390, -203, -58], "600 K": [-680, -482, -286, -107], "900 K": [-724, -526, -329, -137]}, "seebeck_coefficient_by_axis_microvolt_per_K": {"a": {"300 K": [-644, -446, -251, -75], "600 K": [-712, -514, -316, -124], "900 K": [-747, -549, -350, -154]}, "c": {"300 K": [-657, -459, -265, -94], "600 K": [-732, -534, -336, -144], "900 K": [-764, -566, -368, -169]}}, "conductivity_over_relaxation_time_1e18_per_ohm_m_s": {"300 K": [0.022, 0.22, 2.2, 18], "600 K": [0.018, 0.18, 1.8, 16], "900 K": [0.015, 0.15, 1.5, 13]}, "conductivity_over_relaxation_time_by_axis_1e18_per_ohm_m_s": {"a": {"300 K": [0.022, 0.22, 2.2, 17], "600 K": [0.017, 0.17, 1.7, 14], "900 K": [0.014, 0.14, 1.4, 12]}, "c": {"300 K": [0.023, 0.23, 2.2, 21], "600 K": [0.02, 0.2, 2.0, 19], "900 K": [0.018, 0.18, 1.7, 16]}}, "fermi_level_above_the_conduction_band_bottom_eV": {"300 K": [-0.13, -0.07, 0.0, 0.09], "600 K": [-0.32, -0.2, -0.08, 0.07], "900 K": [-0.53, -0.35, -0.17, 0.04]}, "conductivity_mass_in_electron_masses": {"300 K": [1.3, 1.3, 1.3, 1.5], "600 K": [1.5, 1.5, 1.6, 1.8], "900 K": [1.9, 1.9, 1.9, 2.1]}, "seebeck_mass_in_electron_masses": {"300 K": [3.3, 3.3, 3.3, 2.9], "600 K": [2.9, 2.9, 2.9, 2.6], "900 K": [2.5, 2.5, 2.5, 2.2]}, "highest_power_factor_over_relaxation_time_1e10_W_per_m_K2_s": {"300 K": 18, "600 K": 30, "900 K": 35}, "doping_at_that_power_factor_per_cm3": {"300 K": 3e+20, "600 K": 6e+20, "900 K": 7e+20}, "seebeck_coefficient_at_that_power_factor_microvolt_per_K": {"300 K": -161, "600 K": -179, "900 K": -186}, "gap_of_these_bands_eV": 3.44}, "ground_state": {"method": "r²SCAN", "program": "dft", "energy_above_hull_meV_per_atom": 4, "magnetic_order": "none"}, "notes_on_the_results": {"notes": ["The bands have a gap of 3.44 eV, against a gap of 3.47 eV without spin–orbit coupling.", "Within 0.3 eV of their bottom, the conduction bands have minima at a point near k = (0.29, 0.29, 0) (4 valleys). Here k is in the reciprocal axes of the conventional cell. Valleys with a barrier of under 15 meV between them count as one."]}, "run_times": {"this_property": ["r²SCAN+SOC single point with band energies, 3 runs (18 atoms, 36 k-points): from 11 s (bands at 24 k-points) to 20 s (bands at 86 k-points) on 16 vCPUs (AMD EPYC), summing to 50 s.", "BoltzTraP2, band interpolation and Boltzmann transport (18 atoms, 11 bands, 113 irreducible k-points): 7 s on 4 vCPUs (Intel Xeon).", "BoltzTraP2, band interpolation and search for valleys (18 atoms, 11 bands, 113 irreducible k-points): 3 s on 4 vCPUs (Intel Xeon).", "Together these used 14 vCPU-minutes."]}}